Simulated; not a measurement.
{"formula": "HgGa2Se4", "space_group": "I-4", "property": "electronic permittivity and Born charges", "method": {"name": "HSE06 perturbation theory, with the ions held, on the structure from r²SCAN+rVV10", "program": "dft", "known_error": "In our tests of HSE06 on 19 crystals without moments, the electronic permittivity was typically 2% from the measured one, and at worst 35% too low."}, "notes": ["The indices and the reflectance, at normal incidence, hold well below the gap and above the vibrations, and the polarisability is by Clausius and Mossotti's relation. A single permittivity is a mean over directions, and the single index and the reflectance follow from the mean electronic permittivity. The principal indices are listed lowest first, and the birefringence is their spread.", "Tensors have x along a and y in the plane of a and b, and a Born tensor is that of the atom at its site's listed position, with a row for each direction of the field. An element's sites are numbered in the structure's order.", "The structure's stability wasn't tested in HSE06.", "The values leave out spin–orbit coupling.", "The remaining notes are on the crystal's structure and ground state.", "The gap in r²SCAN+rVV10 is typically 20 to 30% too narrow, by our tests.", "With spin–orbit coupling a gap in r²SCAN+rVV10 is usually too narrow, so it needn't be nearer the real one than the gap without."], "caution": "Some of these results are doubtful; see the notes after them.", "values": {"electronic_permittivity": 7.14, "refractive_index": 2.67, "principal_refractive_indices": [2.64, 2.688, 2.688], "birefringence": 0.048, "reflectance_below_the_gap": 0.207, "electronic_polarisability_Å3_per_formula_unit": 28.6, "electronic_permittivity_tensor": [[7.23, 0, 0], [0, 7.23, 0], [0, 0, 6.97]], "born_charges_e": [{"site": "Hg", "mean": 2.62, "tensor": [[2.77, -0.32, 0], [0.32, 2.77, 0], [0, 0, 2.31]]}, {"site": "Ga1", "mean": 2.71, "tensor": [[2.77, 0.6, 0], [-0.6, 2.77, 0], [0, 0, 2.59]]}, {"site": "Ga2", "mean": 2.66, "tensor": [[2.49, 0.04, 0], [-0.04, 2.49, 0], [0, 0, 3.0]]}, {"site": "Se", "mean": -2.0, "tensor": [[-2.15, -0.58, -0.51], [-0.42, -1.87, 0.32], [-0.5, 0.51, -1.98]]}]}, "structure": {"cell": {"a": 5.756, "c": 10.782}, "sites": [["Hg", "2a", 0, 0, 0], ["Ga", "2b", 0, 0, 0.5], ["Ga", "2c", 0, 0.5, 0.25], ["Se", "8g", 0.2227, 0.24, 0.64]], "relaxed_in": "r²SCAN+rVV10", "starting_structure": "a calculated one from the Materials Project"}, "ground_state": {"method": "r²SCAN+rVV10", "program": "dft", "energy_above_hull_meV_per_atom": 0, "magnetic_order": "none"}, "notes_on_the_results": {"notes": ["Where the gap without exact exchange is narrow or closed, as it is here, HSE06's electronic permittivity can be far off."]}, "run_times": {"this_property": ["HSE06 single point (7 atoms, 4×4×4 k-mesh): 21 s on 16 vCPUs (AMD EPYC).", "HSE06 DFPT permittivity and Born charges with their ground state (7 atoms, 4×4×4 k-mesh, 4×4×4 k-mesh for the field's response in a reduced basis, 10×10×10 k-mesh for the sum of the electric susceptibility, 2×2×2 k-mesh for the exact exchange in that response): 9.5 min on 32 vCPUs (AMD EPYC).", "Together these used 5.1 vCPU-hours."]}}